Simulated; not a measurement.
{"series": "Binding of CH₂N₅⁻, to give Mn(II) with n × 5-aminotetrazolate, at a net charge of +2 − n", "what_changes": "the number of ligands, n", "about": "These values are gathered from the members' own records, and the series may have further members that aren't given here. A pair of members is compared in the methods that have both. The methods disagree on it if two put it in opposite orders, each by more than any stated margin, and it's otherwise too close to tell if one is within that margin. Signs are counted likewise. A percentage is null where the mean size is within the margin. Agreement between methods doesn't show that they're right.", "quantities": [{"quantity": "log₁₀ K of binding, with 12 outer waters", "methods_and_checks": ["Single points in def2-TZVPD and SMD water, with any CCSD(T) in a local approximation (DLPNO) and near its basis limit, on B3LYP-D4's structures and vibrations of the lowest forms that a learned potential proposed, at 25 °C. Any CCSD(T) has ωB97M-V's outer waters. All methods share their arrangements, which scatter by about 6 kJ/mol a solute, so small differences between members may be chance. Against 553 binding constants that were measured, or follow from measured constants, ωB97M-V's values with 12 outer waters were 2.5 powers of ten off on average (50% of their mean size), with a mean error of +1.8. The other methods' average misses were: PBE0-D3(BJ) 3.3, r²SCAN-D4 2.9, CCSD(T) 2.5 (on 131). Between like-charged cases that differ only in the ion or the ligand, the 2741 changes were off by 67% of their measured mean size, and 92% of the 1754 of a power of ten or more had the right sign. Within one oxidation state, the 2708 changes were off by 67% of their measured mean size, and 92% of the 1736 of a power of ten or more had the right sign. The check of ωB97M-V, whose marks were 2 powers of ten, 50% and 85%, was missed."], "members": [{"member": "n = 1", "note": "[Mn(H₂O)₆]²⁺ + CH₂N₅⁻ ⇌ [Mn(CH₂N₅)(H₂O)₅]⁺ + H₂O.", "ωB97M-V": 3.4, "PBE0-D3(BJ)": 3.1, "r²SCAN-D4": 3.2}, {"member": "n = 2", "note": "[Mn(CH₂N₅)(H₂O)₅]⁺ + CH₂N₅⁻ ⇌ [Mn(CH₂N₅)₂(H₂O)₄] + H₂O.", "ωB97M-V": 2.2, "PBE0-D3(BJ)": 1.7, "r²SCAN-D4": 1.6}], "agreement": {"margin": 0.5, "all methods": {"on_each_member's_sign": {"agree": 2, "disagree": 0}, "on_each_pair's_order": {"agree": 1, "disagree": 0}}, "PBE0-D3(BJ) against ωB97M-V": {"on_each_member's_sign": {"agree": 2, "disagree": 0}, "on_each_pair's_order": {"agree": 1, "disagree": 0}, "mean_difference": -0.4, "mean_absolute_difference_as_percent_of_the_mean_size": 14.3, "mean_absolute_difference_in_changes_between_members_as_percent_of_their_mean_size": 16.7}, "r²SCAN-D4 against ωB97M-V": {"on_each_member's_sign": {"agree": 2, "disagree": 0}, "on_each_pair's_order": {"agree": 1, "disagree": 0}, "mean_difference": -0.4, "mean_absolute_difference_as_percent_of_the_mean_size": 14.3, "mean_absolute_difference_in_changes_between_members_as_percent_of_their_mean_size": 33.3}}}, {"quantity": "log₁₀ K of binding, with no outer waters", "methods_and_checks": ["Single points in def2-TZVPD and SMD water, with any CCSD(T) in a local approximation (DLPNO) and near its basis limit, on B3LYP-D4's structures and vibrations of the lowest forms that a learned potential proposed, at 25 °C. Each species' form was chosen by ωB97M-V, allowing for outer waters, and so needn't be its lowest without them, or in another method. Against 553 binding constants that were measured, or follow from measured constants, ωB97M-V's values with no outer waters were 9.3 powers of ten off on average (185% of their mean size), with a mean error of +9.3. The other methods' average misses were: PBE0-D3(BJ) 10.0, r²SCAN-D4 10.1, LC-ωPBE-D3(BJ) 10.4, CCSD(T) 9.1 (on 188). Between like-charged cases that differ only in the ion or the ligand, the 2741 changes were off by 121% of their measured mean size, and 93% of the 1754 of a power of ten or more had the right sign. Within one oxidation state, the 2708 changes were off by 120% of their measured mean size, and 93% of the 1736 of a power of ten or more had the right sign. The check of ωB97M-V, whose marks were 2 powers of ten, 50% and 85%, was missed."]}, {"quantity": "the product's shortest bond from the centre to that ligand, in Å", "methods_and_checks": ["B3LYP-D4 in C-PCM water, with no outer waters. Each species' form was chosen by ωB97M-V, allowing for outer waters, and so needn't be its lowest without them, or in another method."], "members": [{"member": "n = 1", "note": "In [Mn(CH₂N₅)(H₂O)₅]⁺.", "B3LYP-D4": 2.192}, {"member": "n = 2", "note": "In [Mn(CH₂N₅)₂(H₂O)₄].", "B3LYP-D4": 2.194}]}]}